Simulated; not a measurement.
{"material": "amorphous Ta₅₄Lu₃₅Al₁₁ oxide", "family": "amorphous high-κ oxides", "design": {"base": "Ta", "second": "Lu", "second_percent": 35, "third": "Al", "third_percent": 11, "fourth": null, "fourth_percent": 0, "nitrogen": 0}, "nominal_atomic_percent": {"Al": 3.62, "Lu": 11.51, "O": 67.11, "Ta": 17.76}, "method": "One cell of this glass, which learned potentials quenched from the melt and DFT then relaxed. One cell's values scatter about the glass's. Springs kept the hot anions from pairing. So fast a quench leaves more disorder than a real glass has, and the composition may really crystallise or unmix. VASP then calculated the cells in r²SCAN+rVV10 at one k-point, without spin. A learned potential proposes how the ions follow a strain or a field, and directions in which it slides are pinned. That can leave one cell's modulus a fifth too high. The moduli are Voigt's averages, an upper bound. Neighbours are counted within 1.32 times the cation's usual distance to its three nearest anions, and their means are over the cations. The mean bond length averages each kind of bond's median. The formation energy is from the elements' crystals and molecules, with no correction. The electrons' responses are plain r²SCAN's. The spectrum is of independent electrons on a finer mesh, with the empty bands raised by HSE06's shift. Tauc's line is fitted where α is 30,000 to 200,000 per cm, and no gap is given where it ends well below the cells' lowest transitions. The index is at 633 nm, from ε∞ in a finite field, with that spectrum's dispersion.", "check_against_measurements": {"summary": "Against measurements on dense films and bulk glasses of oxides and oxynitrides, this method's mean error, and its root-mean-square error in a change, were: density 1% low and 5% (45 cases); Young's modulus 18% low and 21% (29 cases); index 1% high and 3% (34 cases); dielectric constant κ 3% low and 37% (76 cases); Tauc gap 13% low and 23% (31 cases, and 1 with no value). Over amorphous materials of all sorts, they were 1% high and 2% for 50 bond lengths, and 1% high and 13% for 53 coordination numbers. No formation energy or thermal conductivity was compared.", "properties": {"density": {"bar": "met", "least_change_taken_as_resolved": "12%"}, "Young's modulus": {"bar": "missed, with an error in a change of 21% (23% among films), against a bar of 11% and 64% for predicting no change", "least_change_taken_as_resolved": "26%"}, "refractive index": {"bar": "missed, with an error in a change of 4.1% among films, against a bar of 3.5% and 19% for predicting no change", "least_change_taken_as_resolved": "7%"}, "dielectric constant κ": {"bar": "missed, with an error in a change of 37% (45% among films), against a bar of 15% and 90% for predicting no change", "least_change_taken_as_resolved": "57%"}, "Tauc gap": {"bar": "missed, with an error in a change of 23%, against a bar of 9% and 39% for predicting no change", "least_change_taken_as_resolved": "26%"}, "mean bond length": {"bar": "missed, with an error in a change of 2.7% among films, against a bar of 2% and 22% for predicting no change", "least_change_taken_as_resolved": "4%"}, "mean coordination number": {"bar": "missed, with an error in a change of 13% (15% among films), against a bar of 10% and 69% for predicting no change", "least_change_taken_as_resolved": "17%"}}}, "atoms_in_the_cell": {"Al": 4, "Lu": 12, "O": 69, "Ta": 18}, "density_g_per_cm3": 7.973, "youngs_modulus_gpa": 113.369, "mean_coordination": 5.853, "mean_bond_length_angstrom": 2.061, "formation_energy_ev_per_atom": -3.328, "static_dielectric_constant": 15.817, "refractive_index": 2.022, "tauc_gap_ev": 4.92, "bulk_modulus_gpa": 106.722, "shear_modulus_gpa": 42.847, "electronic_dielectric_constant": 3.952, "hse06_gap_between_levels_at_gamma_ev": 5.105, "failures": [], "structure_from_the_learned_potential": {"cubic_cell_side_angstrom": 11.192, "positions_angstrom": {"Al": [[10.958, 0.768, 1.632], [4.535, 8.379, 8.436], [10.462, 6.913, 6.622], [1.758, 6.652, 9.16]], "Lu": [[10.141, 7.403, 11.158], [6.275, 5.914, 9.5], [4.584, 3.698, 4.988], [1.397, 9.638, 10.263], [6.177, 10.956, 6.07], [8.58, 4.366, 5.577], [3.951, 7.569, 0.205], [5.508, 1.078, 0.909], [7.803, 6.879, 2.605], [0.636, 3.118, 4.318], [3.433, 3.542, 9.971], [0.98, 3.901, 1.086]], "O": [[0.356, 2.303, 2.293], [5.323, 9.959, 7.83], [7.766, 9.121, 3.295], [4.432, 5.665, 5.583], [0.689, 6.509, 7.737], [7.824, 9.415, 9.503], [7.277, 10.811, 1.223], [6.662, 5.518, 1.366], [8.557, 6.223, 10.076], [3.099, 3.875, 0.939], [3.805, 6.375, 1.984], [4.235, 1.586, 10.314], [1.106, 8.168, 2.835], [9.741, 0.084, 2.682], [0.725, 5.083, 3.105], [3.614, 7.999, 6.789], [5.749, 10.806, 10.504], [5.987, 1.233, 7.934], [1.695, 11.167, 3.542], [5.976, 10.824, 3.731], [0.74, 2.439, 7.751], [9.986, 2.582, 5.256], [9.927, 5.181, 7.164], [8.18, 8.137, 0.726], [7.329, 6.078, 5.935], [5.773, 7.137, 7.827], [2.36, 10.412, 6.018], [6.454, 3.507, 6.059], [7.266, 1.776, 2.571], [4.581, 1.354, 5.139], [7.503, 4.027, 9.261], [1.817, 1.734, 5.464], [1.081, 7.424, 10.6], [1.251, 8.976, 8.108], [1.105, 0.281, 9.053], [3.383, 7.253, 9.287], [3.91, 0.727, 2.222], [1.154, 4.427, 5.992], [10.399, 9.314, 9.981], [0.804, 10.597, 1.128], [5.069, 4.003, 8.467], [1.835, 4.823, 9.05], [6.0, 7.122, 3.792], [2.914, 3.004, 3.658], [3.651, 9.221, 3.459], [10.979, 0.149, 6.392], [10.008, 6.994, 2.223], [5.486, 4.026, 3.135], [8.11, 0.62, 4.913], [10.671, 5.181, 0.081], [10.28, 3.481, 9.195], [3.302, 1.094, 7.829], [5.604, 8.684, 1.507], [8.43, 2.553, 7.269], [5.769, 8.912, 5.45], [5.833, 3.164, 0.77], [3.432, 9.848, 9.386], [2.895, 9.289, 0.756], [9.904, 6.322, 4.916], [1.334, 2.65, 10.533], [0.645, 7.714, 5.397], [8.184, 10.688, 7.022], [5.675, 8.044, 10.197], [4.649, 5.411, 10.789], [9.74, 0.595, 8.552], [10.321, 1.213, 0.035], [8.596, 3.532, 0.706], [8.219, 4.638, 3.403], [9.658, 8.295, 7.38]], "Ta": [[3.202, 1.181, 3.88], [5.53, 8.987, 3.462], [1.942, 8.665, 6.491], [7.271, 3.595, 2.114], [2.052, 9.697, 2.378], [9.135, 4.455, 10.368], [6.86, 9.275, 0.012], [1.611, 0.747, 7.035], [0.028, 6.729, 3.603], [6.555, 2.994, 7.86], [7.958, 11.021, 3.082], [5.728, 6.935, 5.892], [9.313, 1.063, 6.415], [9.293, 9.787, 8.471], [4.67, 4.84, 1.498], [0.459, 4.423, 7.663], [4.535, 0.129, 9.037], [11.135, 1.671, 9.64]]}}, "structure_relaxed_by_dft": {"cubic_cell_side_angstrom": 11.101, "positions_angstrom": {"Al": [[10.711, 0.849, 1.585], [4.285, 8.417, 8.142], [10.559, 6.958, 6.376], [1.784, 6.575, 9.06]], "Lu": [[10.05, 7.347, 10.956], [6.142, 5.88, 9.402], [4.293, 3.766, 5.085], [1.368, 9.652, 10.263], [6.014, 10.903, 6.069], [8.479, 4.224, 5.516], [3.86, 7.459, 0.213], [5.252, 0.896, 1.159], [7.913, 6.827, 2.66], [0.693, 3.084, 4.33], [3.373, 3.385, 9.933], [0.879, 3.891, 1.118]], "O": [[0.285, 2.273, 2.342], [5.273, 9.911, 7.863], [7.644, 9.047, 3.333], [4.539, 5.736, 5.697], [0.634, 6.478, 7.735], [7.772, 9.342, 9.451], [7.156, 10.739, 1.23], [6.572, 5.433, 1.399], [8.435, 6.178, 9.944], [2.977, 3.824, 1.01], [3.723, 6.339, 2.043], [4.026, 1.418, 10.498], [1.183, 8.174, 2.616], [9.602, 0.048, 2.645], [0.737, 5.016, 3.161], [3.512, 8.095, 6.542], [5.499, 10.584, 10.539], [5.866, 1.234, 7.993], [1.653, 10.476, 4.08], [5.735, 10.706, 3.656], [0.702, 2.397, 7.644], [9.884, 2.5, 5.137], [10.33, 5.045, 6.428], [8.175, 8.101, 0.791], [7.509, 5.98, 6.291], [5.673, 7.25, 7.816], [3.265, 10.742, 5.934], [6.303, 3.545, 6.005], [7.121, 1.742, 2.636], [4.723, 1.553, 5.175], [7.367, 3.949, 9.234], [1.711, 1.538, 5.472], [1.173, 7.423, 10.492], [1.337, 9.625, 6.99], [0.98, 0.277, 9.003], [3.385, 7.235, 9.132], [3.436, 0.29, 2.426], [1.888, 4.224, 6.0], [10.382, 9.252, 9.807], [0.809, 10.675, 1.181], [4.929, 3.986, 8.387], [1.928, 4.778, 8.947], [6.12, 6.975, 3.874], [2.854, 2.716, 3.708], [3.549, 8.831, 3.776], [10.841, 0.233, 6.352], [10.048, 6.867, 1.998], [5.335, 4.028, 3.209], [7.933, 0.604, 4.896], [10.595, 5.152, 11.083], [10.134, 3.55, 9.003], [3.167, 1.327, 8.021], [5.505, 8.638, 1.597], [8.31, 2.603, 7.17], [5.877, 8.823, 5.486], [5.647, 3.024, 0.873], [3.181, 9.815, 9.057], [2.96, 9.307, 0.695], [9.737, 6.782, 4.621], [1.247, 2.651, 10.446], [0.907, 7.544, 5.224], [8.042, 10.583, 6.973], [5.735, 7.795, 10.347], [4.536, 5.303, 10.735], [9.566, 0.637, 8.467], [10.108, 1.3, 11.099], [8.494, 3.52, 0.755], [8.14, 4.591, 3.414], [9.666, 8.252, 7.233]], "Ta": [[3.19, 0.938, 4.293], [5.48, 8.79, 3.503], [2.289, 8.942, 5.505], [7.132, 3.563, 2.13], [2.112, 9.823, 2.305], [9.007, 4.415, 10.274], [6.814, 9.164, 0.029], [1.666, 0.477, 7.089], [0.128, 6.778, 3.438], [6.43, 3.003, 7.789], [7.824, 10.944, 3.087], [5.938, 6.876, 5.949], [9.197, 1.078, 6.351], [9.195, 9.718, 8.316], [4.56, 4.777, 1.557], [0.756, 4.354, 7.432], [4.433, 0.166, 9.035], [10.944, 1.761, 9.491]]}}, "run_times": ["melt and quench on the learned potential PET-MAD-S 1.6 (with VASP's single points, to correct its pressure), 6 runs (98 to 103 atoms): 8,822 to 11,092 s each on 4 vCPUs (AMD EPYC, Intel Xeon).", "r²SCAN+rVV10 relaxation in VASP, 6 runs (98 to 103 atoms): 1,680 to 8,669 s each on 16 vCPUs (AMD EPYC).", "r²SCAN response to a field in VASP, 4 runs (98 to 103 atoms): 2,398 to 3,427 s each on 16 vCPUs (AMD EPYC).", "r²SCAN+rVV10 force constants in VASP, 4 runs (98 to 103 atoms): 662 to 852 s each on 16 vCPUs (AMD EPYC, Intel Xeon).", "r²SCAN+rVV10 elastic constants in VASP, 6 runs (98 to 103 atoms): 1,209 to 1,712 s each on 16 vCPUs (AMD EPYC, Intel Xeon).", "HSE06 levels in VASP, 4 runs (98 to 103 atoms): 411 to 1,072 s each on 16 vCPUs (AMD EPYC).", "r²SCAN optical spectrum in VASP, 4 runs (98 to 103 atoms): 854 to 1,341 s each on 16 vCPUs (AMD EPYC)."]}